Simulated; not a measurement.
{"formula": "ThRu4P12", "space_group": "Im-3", "property": "Seebeck coefficient against doping and temperature", "of": {"carriers": "holes"}, "method": {"name": "Boltzmann equation at a constant relaxation time, on HSE06's bands with spin–orbit coupling, as our own script fitted them to its levels and r²SCAN's", "program": "The DFT code and BoltzTraP2 26.3.1", "known_error": "In our tests on 16 doped crystals with gaps under 1 eV in r²SCAN, it missed 66 measured coefficients by 20 μV/K in the median, and nine in ten by under 70."}, "notes": ["BoltzTraP2 interpolated the bands from 343 k-points that symmetry leaves distinct, and misses further points near the edges by about 1 meV.", "The undoped values hang on the gap, and the coefficient above all on the assumption that electrons and holes have the same relaxation time. At 300 K they hold only for a perfect crystal, since a real one's defects can outnumber so few carriers.", "Each mass is that of one parabolic band with as many holes and the same conductivity or Seebeck coefficient. Those are of the holes alone, and count the undoped crystal's own among them.", "While one sign of carrier conducts, the coefficient depends on how the relaxation time changes with energy, and not on its length. The second set of values has scattering in proportion to the density of states, which in doped crystals missed measurements by more, nearly always falling short, and sometimes had the wrong sign.", "The highest power factor is sought among the dopings of 10¹⁷ to 10²¹ per cm³ that give the coefficient the carriers' own sign, and leave the Fermi level within 0.5 eV of the gap.", "Doping only moves the Fermi level in the static crystal's bands, which is crude at 10²¹ per cm³. Phonon drag and polarons are left out, and whether the crystal can be so doped or so heated isn't calculated."], "caution": "Some of these results are doubtful; see the notes after them.", "values": {"net_doping_per_cm3": [1e+18, 1e+19, 1e+20, 1e+21], "seebeck_coefficient_microvolt_per_K": {"300 K": [308, 132, 36, null], "600 K": [182, 199, 70, null], "900 K": [99, 140, 100, null]}, "seebeck_coefficient_with_scattering_by_density_of_states_microvolt_per_K": {"300 K": [258, 93, 15, null], "600 K": [261, 158, 34, null], "900 K": [184, 161, 53, null]}, "conductivity_over_relaxation_time_1e18_per_ohm_m_s": {"300 K": [0.12, 1.1, 9.3, null], "600 K": [0.33, 1.1, 9.1, null], "900 K": [1.5, 1.9, 8.8, null]}, "undoped_seebeck_coefficient_microvolt_per_K": {"300 K": 288, "600 K": 137, "900 K": 92}, "undoped_seebeck_coefficient_with_scattering_by_density_of_states_microvolt_per_K": {"300 K": 585, "600 K": 279, "900 K": 187}, "undoped_conductivity_over_relaxation_time_1e18_per_ohm_m_s": {"300 K": 0.0029, "600 K": 0.29, "900 K": 1.5}, "undoped_carriers_of_each_sign_per_cm3": {"300 K": 2e+16, "600 K": 2.2e+18, "900 K": 1.2e+19}, "fermi_level_below_the_valence_band_top_eV": {"300 K": [-0.02, 0.06, 0.29, null], "600 K": [-0.05, 0.03, 0.28, null], "900 K": [0.0, 0.03, 0.27, null]}, "conductivity_mass_in_electron_masses": {"300 K": [0.24, 0.25, 0.3, null], "600 K": [0.26, 0.27, 0.31, null], "900 K": [0.28, 0.28, 0.32, null]}, "seebeck_mass_in_electron_masses": {"300 K": [0.23, 0.24, 0.26, null], "600 K": [0.24, 0.24, 0.26, null], "900 K": [0.25, 0.25, 0.26, null]}, "highest_power_factor_over_relaxation_time_1e10_W_per_m_K2_s": {"300 K": 2.0, "600 K": 5.3, "900 K": 9.0}, "doping_at_that_power_factor_per_cm3": {"300 K": 9e+18, "600 K": 3e+19, "900 K": 7e+19}, "seebeck_coefficient_at_that_power_factor_microvolt_per_K": {"300 K": 137, "600 K": 130, "900 K": 115}, "gap_of_these_bands_eV": 0.37}, "structure": {"cell": {"a": 8.074}, "sites": [["Th", "2a", 0, 0, 0], ["Ru", "8c", 0.25, 0.25, 0.25], ["P", "24g", 0, 0.144, 0.3557]], "relaxed_in": "r²SCAN", "starting_structure": "a calculated one from the Materials Project"}, "ground_state": {"method": "r²SCAN", "program": "dft", "energy_above_hull_meV_per_atom": 0, "magnetic_order": "none"}, "notes_on_the_results": {"notes": ["The bands are r²SCAN's, corrected by a fit to HSE06's own levels at 34 k-points. Near the edges the fit misses a point that is left out of it by about 6 meV, on average.", "The bands have a gap of 0.37 eV, against a gap of 0.20 eV in r²SCAN with spin–orbit coupling. HSE06 places f bands only roughly, so these results would be unreliable if the narrow f bands of Th lay near a band edge, which this calculation doesn't tell.", "Within 0.3 eV of their top, the valence bands have maxima at Γ (one valley).", "The undoped crystal's own electrons and holes change the coefficient by 10 μV/K or more up to 10¹⁹ per cm³ at 600 K and up to 10¹⁹ at 900 K, and the second set's often at heavier doping and lower temperature too. Those values hang on the gap, and on giving electrons and holes the same relaxation time.", "A null Seebeck coefficient at one doping is where the Fermi level would lie over 0.5 eV beyond the gap, which wasn't calculated.", "The remaining notes are on the crystal's structure and ground state.", "In r²SCAN, a gap as narrow as this crystal's is often half the real one, or less."]}, "run_times": {"this_property": ["r²SCAN+SOC single point with band energies, 6 runs (17 atoms, 5×5×5 k-mesh): from 10 s (bands at 4 k-points) to 46 s (bands at 90 k-points) on 16 vCPUs (AMD EPYC), summing to 3.0 min.", "Gaussian-process model of a hybrid's correction to the bands, 3 runs: 1 to 2 s each on 4 vCPUs (AMD EPYC), summing to 5 s.", "HSE06+SOC single point with band energies, 3 runs (17 atoms, 3×3×3 k-mesh, light settings): from 67 s to 81 s (both of those: bands at 9 k-points) on 32 vCPUs (AMD EPYC), summing to 3.6 min.", "BoltzTraP2, band interpolation and Boltzmann transport (17 atoms, 9 bands, 343 irreducible k-points): 5 s on 4 vCPUs (AMD EPYC).", "BoltzTraP2, band interpolation and search for valleys (17 atoms, 9 bands, 343 irreducible k-points): 3 s on 4 vCPUs (AMD EPYC).", "Together these used 2.7 vCPU-hours."]}}